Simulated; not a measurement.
{"formula": "NbWPt14", "space_group": "P4/mmm", "property": "plasma frequency and Fermi velocity", "method": {"name": "r²SCAN", "program": "The DFT code and BoltzTraP2 26.3.1", "known_error": "In our tests on 28 metals, its plasma frequencies missed the measured ones by 13% in the median and were mostly too high, most of all in the magnets Fe and FeSn, at 1.7 and 2.6 times the measured."}, "notes": ["BoltzTraP2 interpolated the bands from 540 irreducible k-points. The sums over the Fermi surface are at 300 K, without spin–orbit coupling. The plasma frequency is Drude's, unscreened. All electrons are taken to have one mean free path λ, which isn't calculated. Correlations that make electrons heavier are left out."], "structure": {"cell": {"a": 5.575, "c": 7.919}, "sites": [["Nb", "1a", 0, 0, 0], ["W", "1c", 0.5, 0.5, 0], ["Pt", "1b", 0, 0, 0.5], ["Pt", "1d", 0.5, 0.5, 0.5], ["Pt", "2e", 0, 0.5, 0.5], ["Pt", "2f", 0, 0.5, 0], ["Pt", "8r", 0.2514, 0.2514, 0.241]], "relaxed_in": "r²SCAN", "starting_structure": "a calculated one from the Alexandria database"}, "values": {"plasma_frequency_eV": 4.45, "rms_fermi_velocity_1e5_m_per_s": 3.84, "resistivity_times_mean_free_path_1e-16_ohm_m2": 10.9, "lowest_plasma_frequency_eV": 3.06, "highest_plasma_frequency_eV": 5.0, "resistivity_times_mean_free_path_along_best_axis_1e-16_ohm_m2": 9.13, "resistivity_times_mean_free_path_along_worst_axis_1e-16_ohm_m2": 17.9}, "ground_state": {"method": "r²SCAN", "program": "dft", "energy_above_hull_meV_per_atom": 41, "magnetic_order": "none"}, "notes_on_the_results": {"notes": ["The plasma frequency is 5.00 eV in the ab plane and 3.06 along c, with a root mean square of 4.45. On their own k-mesh, these sums have 0.79 states per eV and atom at the Fermi level.", "The resistivity times λ is 9.13 × 10⁻¹⁶ Ω m² in the ab plane and 17.9 along c, with a harmonic mean of 10.9."]}, "run_times": {"this_property": ["r²SCAN single point with band energies, 7 runs (16 atoms, 245 k-points): from 14 s (bands at 40 k-points) to 68 s (bands at 320 k-points) on 16 vCPUs (Intel Xeon), summing to 5.0 min.", "BoltzTraP2, band interpolation and Boltzmann transport, 4 runs (16 atoms, 17 bands): from 4 s (40 irreducible k-points) to 9 s (540 irreducible k-points) on 4 vCPUs (AMD EPYC), summing to 24 s.", "Together these used 82 vCPU-minutes."]}}